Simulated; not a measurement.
{"formula": "Nb4SnB3", "space_group": "P6_3/mmc", "property": "optical response and colour of a metal", "method": {"name": "r²SCAN", "program": "dft", "known_error": "In our tests on 21 metals, its reflectance near 633 nm missed the measured one by 4 percentage points in the median, but by 19 to 28 in copper, TiN and AuAl₂, and in an earlier test by 38 in VN."}, "notes": ["The spectrum is that of independent particles, without local fields or spin–orbit coupling. The free electrons' damping isn't calculated, but taken as 0.1 eV. The transitions between bands are smeared by 0.1 eV, and their lifetimes, which would smooth peaks and dips, are left out.", "A reflectance is a flat surface's at normal incidence, and the colour is that of its mirror reflection in daylight. They and ε are means over polarisations. The film is free-standing and has that mean ε, and the sunlight is AM1.5G. The sphere is far smaller than the wavelength, and a value for a range is a mean over photon energy. The dip is the lowest clear local minimum from 390 to 750 nm, and its place is only rough.", "The lowest plasmon is taken as the first energy at which ε₁ rises through zero with an ε₂ under 2, or under 5 if that zero is sharp. The strongest peak of energy loss can lie far higher. Over 8 eV ε₁ often grazes zero, so the plasmon can be many eV wide, and another zero could have counted. Its energy hasn't been tested against measurement."], "structure": {"cell": {"a": 3.285, "c": 24.518}, "sites": [["Nb", "4e", 0, 0, 0.1571], ["Nb", "4f", "1/3", "2/3", 0.0526], ["Sn", "2c", "1/3", "2/3", 0.25], ["B", "2a", 0, 0, 0], ["B", "4f", "1/3", "2/3", 0.6085]], "relaxed_in": "r²SCAN", "starting_structure": "a calculated one from the Open Quantum Materials Database"}, "values": {"unscreened_plasma_energy_of_free_electrons_eV": 3.62, "least_unscreened_plasma_energy_over_polarisations_eV": 2.66, "polarisation_of_plasmon_and_onset": "across c", "lowest_plasmon_eV": 19.93, "interband_onset_eV": null, "reflectance_percent": {"450 nm": 50, "550 nm": 51, "633 nm": 50, "650 nm": 49}, "permittivity_at_633_nm": {"ε1": 12, "ε2": 21}, "dip_in_reflectance": {"wavelength_nm": 700, "reflectance_percent": 46}, "interband_ε2": {"0.5 eV": 38, "0.75 eV": 31, "1 eV": 35, "1.25 eV": 29, "1.5 eV": 22, "2 eV": 22, "3 eV": 19, "5 eV": 13}, "colour_CIELAB": {"L*": 77, "a*": -2, "b*": 1, "C*": 2}, "sunlight_absorbed_by_an_opaque_piece_percent": 47, "daylight_through_a_10_nm_film_percent": 19, "width_of_hyperbolic_range_eV": 0.0, "absorption_of_a_small_sphere_in_water_um2_per_um3": {"400 to 700 nm": 10, "700 to 1350 nm": 5.1}, "mean_interband_ε2_from_800_to_2500_nm": 31}, "ground_state": {"method": "r²SCAN", "program": "dft", "energy_above_hull_meV_per_atom": 91, "magnetic_order": "none"}, "notes_on_the_results": {"notes": ["The free electrons' plasma energy is 3.62 eV (4.0 across c and 2.7 along c). The plasmon is given for light polarised across c, where the crystal conducts best. That polarisation's ε₁ first rises through zero at 0.81 eV, but with an ε₂ of 28 that is too damped to count as a plasmon. The lowest zero that is sharp, or has little loss, is the plasmon at 19.93 eV.", "Up to 8 eV, the mean ε₂ of the transitions between bands has a local peak of 23 at 2.2 eV. For light polarised across c, the ε₂ of the transitions between bands is already over 1 at 0.3 eV, the lowest energy that is looked at, so no onset is given. A clear window, in which it stays under 1 just above the plasmon, is looked for only where the plasmon lies under 5 eV.", "At 633 nm, depending on the polarisation, it reflects 48% across c and 53% along c, a contrast of 5 points.", "The absorption of a small sphere of it in water has no strong, clear peak between 0.5 and 5 eV, but rises to 39 μm² per μm³ by 5 eV. The sphere's plasmon needs ε₁ near −3.5 and a small ε₂.", "From 0.31 eV to 0.81 eV, ε₁ is negative for one polarisation and positive for another, and that is the widest of several such stretches. But to count as hyperbolic it has to be larger in size than ε₂ in both, and no such range is 0.05 eV wide. Within that stretch it comes nearest at 0.50 eV, where ε is −26 + 50i across c and 23 + 44i along c."]}, "run_times": {"this_property": ["r²SCAN single point with independent-particle optics (16 atoms, 338 k-points, 187 bands, k·p interpolation between the k-points): 4.4 min on 4 vCPUs (Intel Xeon)."]}}